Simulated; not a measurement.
{"formula": "HfZr3Pd4", "space_group": "Pm", "property": "optical response and colour of a metal", "method": {"name": "r²SCAN", "program": "dft", "known_error": "In our tests on 21 metals, its reflectance near 633 nm missed the measured one by 4 percentage points in the median, but by 19 to 28 in copper, TiN and AuAl₂, and in an earlier test by 38 in VN."}, "notes": ["The spectrum is that of independent particles, without local fields or spin–orbit coupling. The free electrons' damping isn't calculated, but taken as 0.1 eV. The transitions between bands are smeared by 0.1 eV, and their lifetimes, which would smooth peaks and dips, are left out.", "A reflectance is a flat surface's at normal incidence, and the colour is that of its mirror reflection in daylight. They and ε are means over polarisations. The film is free-standing and has that mean ε, and the sunlight is AM1.5G. The sphere is far smaller than the wavelength, and a value for a range is a mean over photon energy. The dip is the lowest clear local minimum from 390 to 750 nm, and its place is only rough.", "The lowest plasmon is taken as the first energy at which ε₁ rises through zero with an ε₂ under 2, or under 5 if that zero is sharp. The strongest peak of energy loss can lie far higher. Over 8 eV ε₁ often grazes zero, so the plasmon can be many eV wide, and another zero could have counted. Its energy hasn't been tested against measurement."], "structure": {"cell": {"a": 5.404, "b": 4.419, "c": 6.327, "beta": 91.23}, "sites": [["Hf", "1a", 0, 0, 0], ["Zr", "1a", 0.2088, 0, 0.4975], ["Zr", "1b", 0.5057, 0.5, 0.8549], ["Zr", "1b", 0.7137, 0.5, 0.3522], ["Pd", "1a", 0.5113, 0, 0.1316], ["Pd", "1a", 0.7017, 0, 0.6314], ["Pd", "1b", 0.014, 0.5, 0.7282], ["Pd", "1b", 0.1984, 0.5, 0.2147]], "relaxed_in": "r²SCAN", "starting_structure": "a guess, made by putting other elements into another crystal's structure, and relaxing or resizing it with learned potentials"}, "values": {"unscreened_plasma_energy_of_free_electrons_eV": 2.86, "least_unscreened_plasma_energy_over_polarisations_eV": 2.65, "polarisation_of_plasmon_and_onset": "in the direction in which the crystal conducts best", "lowest_plasmon_eV": 12.69, "interband_onset_eV": null, "reflectance_percent": {"450 nm": 43, "550 nm": 52, "633 nm": 55, "650 nm": 55}, "permittivity_at_633_nm": {"ε1": -2.3, "ε2": 20}, "dip_in_reflectance": {"wavelength_nm": 410, "reflectance_percent": 37}, "interband_ε2": {"0.5 eV": 71, "0.75 eV": 46, "1 eV": 36, "1.25 eV": 30, "1.5 eV": 25, "2 eV": 19, "3 eV": 9.6, "5 eV": 10}, "plasmonic_quality_−ε1/ε2_at_633_nm": 0.12, "colour_CIELAB": {"L*": 77, "a*": -1, "b*": 9, "C*": 9}, "sunlight_absorbed_by_an_opaque_piece_percent": 44, "daylight_through_a_10_nm_film_percent": 27, "width_of_hyperbolic_range_eV": 0.0, "absorption_of_a_small_sphere_in_water_um2_per_um3": {"400 to 700 nm": 18, "700 to 1350 nm": 5.3}, "mean_interband_ε2_from_800_to_2500_nm": 39}, "ground_state": {"method": "r²SCAN", "program": "dft", "energy_above_hull_meV_per_atom": 14, "magnetic_order": "none"}, "notes_on_the_results": {"notes": ["The free electrons' plasma energy is 2.86 eV (3.1 at 10° from a, 2.8 along b and 2.6 at 11° from c). The plasmon is given for light polarised in the direction in which the crystal conducts best. That polarisation's ε₁ first rises through zero at 2.85 eV, but with an ε₂ of 7.7 that is too damped to count as a plasmon. The lowest zero that is sharp, or has little loss, is the plasmon at 12.69 eV.", "Up to 8 eV, the mean ε₂ of the transitions between bands has a local peak of 14 at 3.5 eV. For light polarised in the direction in which the crystal conducts best, the ε₂ of the transitions between bands is already over 1 at 0.3 eV, the lowest energy that is looked at, so no onset is given. A clear window, in which it stays under 1 just above the plasmon, is looked for only where the plasmon lies under 5 eV.", "At 633 nm, by axis, ε is −5.6 + 25i at 9° from c, −1.9 + 20i nearly perpendicular to the bc plane and 0.62 + 15i along b. Depending on the polarisation, the reflectance runs from 49 to 62%, a contrast of 13 points.", "Between 0.5 and 5 eV, a small sphere of it in water absorbs with its most prominent peak at 2.77 eV, where its cross-section for each volume is 26 μm² per μm³ and ε is −1.4 + 8.2i for the polarisation that absorbs most. By 5 eV that cross-section has risen further, to 49. The sphere's plasmon needs ε₁ near −3.5 and a small ε₂.", "From 1.82 eV to 3.00 eV, ε₁ is negative for one polarisation and positive for another, and that is the widest of several such stretches. But to count as hyperbolic it has to be larger in size than ε₂ in both, and no such range is 0.05 eV wide. Within that stretch it comes nearest at 2.68 eV, where ε is −3.1 + 9.9i at 13° from a and 3.1 + 10i along b."]}, "run_times": {"this_property": ["r²SCAN single point with independent-particle optics (8 atoms, 392 k-points, 196-point k-mesh for the optics, 154 bands, k·p interpolation between the k-points): 3.2 min on 4 vCPUs (AMD EPYC)."]}}